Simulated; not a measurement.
{"what": "the Si 2p and O 1s XPS lines at a defect", "defect": "a vacancy of O", "place": "2.0 Å into the amorphous SiO₂ from interface 1, monoclinic HfO₂(001) under amorphous SiO₂", "stack": "monoclinic HfO₂(001) on amorphous SiO₂", "series": ["XPS lines: the O vacancy in a stack of monoclinic HfO₂(001) on amorphous SiO₂, by its depth at interface 1, monoclinic HfO₂(001) under amorphous SiO₂"], "model": "The clean cell has 267 atoms and is 11.5 × 11.6 Å in the plane. It repeats 13 Å of monoclinic HfO₂ and 14 Å of amorphous SiO₂, with no vacuum. The periodic stack has 13 Å of monoclinic HfO₂(001), at its own lattice, and 14 Å of amorphous SiO₂, with two abrupt interfaces and no hydrogen. The glass was melted and quenched between the crystal's faces, with springs to keep the crystal whole, on the learned potential NEP89, and then annealed on the learned potential PET-MAD, while a restraint kept the layers from polarising along the normal. This one was chosen from 8 that r²SCAN relaxed, by their energies, gaps, built-in fields and odd coordinations. r²SCAN aged it by keeping whichever of 377 local disturbances lowered it, and relaxed its atoms and its period. It is one model of many possible local structures.", "method": "XPS binding energies by ΔSCF in VASP 6.6.1, with plane waves to 420 eV and PAW potentials, in the screened hybrid HSE06, the meta-GGA r²SCAN and the GGA PBEsol, each self-consistent. A binding energy is the total energy with one core electron taken from one atom, less the ground state's, with the atoms held. The valence electrons relax about the hole. The hole is spherical and has no spin, and the other core electrons are frozen, so there are no multiplets, spin–orbit splittings, satellites or widths. The structures were relaxed beforehand in our DFT code's HSE06. The runs have the one k-point (¼, ¼, ¼). The electron leaves the cell, and the hole's periodic images are removed by this study's own solution of Komsa and Pasquarello's model, with the layers' calculated optical permittivities. That leaves a lone hole at its nearest interface, with the thick layer on each side going on for ever, and with any layer of under 8.5 Å between them as it is. No layer has free carriers. The defect has the lowest form that a search found near its site, from starts that were built by rule or proposed by learned potentials. It's named as it was built, and its bonds show what it became. Only a few of the added and near atoms have a hole. Most near ones were picked for a bond to an added atom or for the largest change of their potential in our DFT code, so they aren't typical. Each charge has the spin that a search for lower electronic states found in our DFT code, and keeps it with the hole. Of the charges that stayed at the defect, those given are up to three that HSE06 has lowest as the Fermi level crosses the gap of monoclinic HfO₂, with the one at its top, and the neutral one of a bare O vacancy. None under −4 was tried, and those over +4 only for some impurities and added protons. The defect's own images are removed by that model too, with static permittivities, and its cell is lined up with the clean stack at the far atoms. The PAW files are Hf_sv_GW, O and Si_GW. VASP's warning from BRMIX comes once, as a charged cell's run starts from neutral atoms' densities, and is harmless there. Where mixing didn't settle, a run went on by direct minimisation, and any error from FEXCP is that first try's.", "known_errors": "Against measurements, this study's HSE06 values (r²SCAN's at metals) were off on average by 0.32 eV (28.4%) in 55 shifts of atoms at interfaces or defects (with the right sign in 50 of the 51 of 0.3 eV or more), 0.33 eV (12.1%) in 16 shifts between layers (with the right sign in 16 of the 16 of 0.3 eV or more) and 0.42 eV (42% of a typical shift of 1 eV) in 38 lines counted from another element's or from a metal's Fermi level. Our marks are 25% with nine right signs in ten for each of the first two groups, and 0.5 eV for the third. By those, the first misses. Without GeO₂'s values, whose miss led us to change Ge's PAW file, the first group was 0.29 eV (26.6%) off, and the first misses. 49 more measured values have no calculated one. A measured peak's assignment to a bonding is itself often inferred, and some were measured on another shell, as Ga's and Ge's 3d. Of the shifts in the first two groups, Si's 36 were 0.20 eV (10.8%) off; O's 12 were 0.50 eV (32.1%) off. As a test of the frozen core, HSE06's shifts between gas molecules were set against all-electron ΔSCF in PySCF: Si 2p was, on average over 5 shifts, 0.26 eV (12%) too large; O 1s was, on average over 15 shifts, 0.02 eV (1%) off. In r²SCAN, a cell of twice the area moved six shifts in three clean stacks by up to 0.04 eV (4% of a shift of 1 eV), and a 4 × 4 mesh of k-points by up to 0.01. A shift between two layers includes this model's interface dipole. Its error can only be judged from the band offsets, which have the functional's own error too. In our DFT code's HSE06 its barrier for holes from monoclinic HfO₂ into amorphous SiO₂, as a mean over its interfaces, is 0.44 eV (43%) under the median of 2 laboratories' measurements. Over this study's defects the size checks average 0.02, 0.03 and 0.07 eV at charges 0, ±1 and ±2 (about 9, 3 and 6% of the initial-state changes), though far-reaching forms have none. At ±3 and ±4, where few have one, the correction for the defect's images averages 0.4 eV (25%). No higher charge has one, so those are the least sure. ", "notes": ["With the defect in charge +2, Si163 lies 1.6 Å from its own site in the clean stack."], "conventions": "A shift is positive where the binding energy is higher, and counts from a layer's mean line in the clean stack: Si 2p from that of the amorphous SiO₂ and O 1s from that of the monoclinic HfO₂. A mean line is that of the layer's regular inner atoms, with their mean initial state and the mean screening of up to three of them. A shift's initial-state part is that of the core's Kohn–Sham level in the ground state, and its final-state part is the rest, which comes from how the hole is screened. Each binding energy is calculated as a difference from the same line in a gas, and put on an absolute scale by the measured Si 2p at 107.3 eV in SiH₄ (as given in Ozaki, arXiv:1607.05544, 2016) and O 1s at 539.9 eV in H₂O (as given in Huang, J. Chem. Theory Comput., 20, 7990, 2024). A shift uses no measured value. The valence edge of monoclinic HfO₂ is its bulk's, at the layer's middle in the clean stack, in each functional's own bands, and a crystal's includes spin–orbit coupling. Its distance from this cell's last filled level is our DFT code's, with r²SCAN's for PBEsol. A measurement from the Fermi level is higher by that level's height over the edge. An IAO charge is an atom's charge in our DFT code's intrinsic atomic orbitals, in HSE06, without the hole. Atoms keep their numbers in the clean stack. A depth counts from the plane that divides two layers, which an interface's own atoms can lie on either side of. Interface 1 is monoclinic HfO₂(001) under amorphous SiO₂. Interface 2 is monoclinic HfO₂(001) over amorphous SiO₂. Added atoms follow the last. A change is an atom's binding energy with the defect, less its own in the clean stack. Places in Å count from the defect's centre, with z across the layers. A size check is what a cell of twice the area, relaxed again, would add to a line's initial-state part, going by the potential at that atom in our DFT code's HSE06. The values don't include it.", "mean_lines_of_the_clean_stack": [{"line": "O 1s", "layer": "monoclinic HfO₂", "inner_atoms": 50, "of_which_a_hole_counts_in_the_mean": 3, "shift_eV": "the zero", "O 1s binding energy from the valence edge of monoclinic HfO₂, eV": {"HSE06": 527.41, "r²SCAN": 528.12, "PBEsol": 528.53}, "standard_deviation_of_their_initial_state_shifts_in_PBEsol_eV": 0.21, "slope_of_the_layer's_initial_state_shifts_along_z_in_PBEsol_eV_per_nm": 0.04, "part of the line that is screening by the other layers, in the continuum model, eV": 0.05}, {"line": "Si 2p", "layer": "amorphous SiO₂", "inner_atoms": 20, "of_which_a_hole_counts_in_the_mean": 3, "shift_eV": "the zero", "Si 2p binding energy from the valence edge of monoclinic HfO₂, eV": {"HSE06": 100.25, "r²SCAN": 100.96, "PBEsol": 101.05}, "standard_deviation_of_their_initial_state_shifts_in_PBEsol_eV": 0.18, "slope_of_the_layer's_initial_state_shifts_along_z_in_PBEsol_eV_per_nm": 0.07, "part of the line that is screening by the other layers, in the continuum model, eV": -0.1}, {"line": "O 1s", "layer": "amorphous SiO₂", "inner_atoms": 38, "of_which_a_hole_counts_in_the_mean": 3, "shift_eV": {"HSE06": 1.82, "r²SCAN": 1.88, "PBEsol": 1.8}, "O 1s binding energy from the valence edge of monoclinic HfO₂, eV": {"HSE06": 529.23, "r²SCAN": 530.0, "PBEsol": 530.33}, "standard_deviation_of_their_initial_state_shifts_in_PBEsol_eV": 0.17, "slope_of_the_layer's_initial_state_shifts_along_z_in_PBEsol_eV_per_nm": 0.07, "part of the line that is screening by the other layers, in the continuum model, eV": -0.1}], "the_same_atoms_in_the_clean_stack": [{"atom": "Si163", "place": "3.0 Å into the amorphous SiO₂ from interface 1", "bonds_angstrom": {"O240": 1.599, "O197": 1.603, "O211": 1.627, "O202": 1.632}, "iao_charge": 1.83, "Si 2p shift, eV": {"HSE06": -0.38, "r²SCAN": -0.37, "PBEsol": -0.38}, "parts_of_PBEsol's_shift_eV": {"initial_state": -0.21, "final_state": -0.17}}, {"atom": "Si161", "place": "1.4 Å into the amorphous SiO₂ from interface 1", "bonds_angstrom": {"O149": 1.608, "O267": 1.637, "O211": 1.639, "O146": 1.665}, "iao_charge": 1.78, "Si 2p shift, eV": {"HSE06": -0.57, "r²SCAN": -0.59, "PBEsol": -0.59}, "parts_of_PBEsol's_shift_eV": {"initial_state": -0.2, "final_state": -0.39}}, {"atom": "O196", "place": "4.5 Å into the amorphous SiO₂ from interface 1", "bonds_angstrom": {"Si175": 1.608, "Si160": 1.617}, "bond_angles_degrees": [137], "iao_charge": -0.93, "O 1s shift, eV": {"HSE06": 1.49, "r²SCAN": 1.55, "PBEsol": 1.48}, "parts_of_PBEsol's_shift_eV": {"initial_state": -0.17, "final_state": 1.65}}], "with_the_defect": [{"charge": "+2", "net_spin_moment_mu_B": 0, "Fermi levels at which our DFT code's HSE06 has it lowest of the charges that stayed at the defect, in eV over the valence edge of monoclinic HfO₂ where that layer comes nearest, in a gap of 5.68 eV": [0.0, 4.14], "place": "2.0 Å into the amorphous SiO₂ from interface 1", "new_bonds_angstrom": {"Hf49–O146": 2.54, "O133–Si171": 1.98, "Si161–O191": 1.71, "Si161–O249": 1.69, "Si163–O196": 1.8}, "atoms_with_a_hole": [{"atom": "Si163", "which": "3.1 Å from the defect's centre", "place": "3.8 Å into the amorphous SiO₂ from interface 1", "bonds_angstrom": {"O197": 1.584, "O202": 1.585, "O240": 1.586, "O196": 1.798}, "iao_charge": 1.84, "Si 2p shift, eV": {"HSE06": 1.56, "r²SCAN": 1.52, "PBEsol": 1.41}, "parts_of_PBEsol's_shift_eV": {"initial_state": 1.6, "final_state": -0.19}, "change_eV": {"HSE06": 1.94, "r²SCAN": 1.89, "PBEsol": 1.79}, "parts_of_PBEsol's_change_eV": {"initial_state": 1.8, "final_state": -0.01}}, {"atom": "Si161", "which": "2.6 Å from the defect's centre", "place": "0.5 Å into the amorphous SiO₂ from interface 1", "bonds_angstrom": {"O267": 1.66, "O249": 1.692, "O149": 1.709, "O191": 1.713, "O146": 1.803}, "iao_charge": 1.72, "Si 2p shift, eV": {"HSE06": 0.06, "r²SCAN": 0.02, "PBEsol": -0.05}, "parts_of_PBEsol's_shift_eV": {"initial_state": 0.64, "final_state": -0.69}, "change_eV": {"HSE06": 0.63, "r²SCAN": 0.61, "PBEsol": 0.54}, "parts_of_PBEsol's_change_eV": {"initial_state": 0.84, "final_state": -0.3}}, {"atom": "O196", "which": "4.9 Å from the defect's centre", "place": "4.7 Å into the amorphous SiO₂ from interface 1", "bonds_angstrom": {"Si175": 1.79, "Si160": 1.794, "Si163": 1.798}, "bond_angles_degrees": [112, 122, 124], "iao_charge": -0.85, "O 1s shift, eV": {"HSE06": 4.61, "r²SCAN": 4.62, "PBEsol": 4.4}, "parts_of_PBEsol's_shift_eV": {"initial_state": 3.2, "final_state": 1.2}, "change_eV": {"HSE06": 3.11, "r²SCAN": 3.06, "PBEsol": 2.91}, "parts_of_PBEsol's_change_eV": {"initial_state": 3.37, "final_state": -0.46}}], "near_atoms_angstrom": {"O267": [1.93, 0.21, 0.06], "O249": [0.74, -0.9, -2.21], "Si161": [2.1, -0.14, -1.55], "O202": [1.2, -2.59, 0.8], "O149": [1.61, 1.38, -2.15], "O240": [-0.04, -1.34, 2.78], "Si163": [-0.03, -2.58, 1.8], "O227": [-1.0, 2.19, -2.17], "O197": [-1.43, -2.71, 1.06], "Hf46": [-0.01, 0.73, -3.28], "O237": [-2.53, 2.28, 0.24], "Si178": [3.28, 0.15, 0.95], "O146": [2.83, -1.75, -1.2], "Si152": [-2.42, 2.29, -1.38], "Si184": [2.72, -2.41, 0.3], "O215": [3.51, -1.43, 1.3], "O136": [3.32, 0.96, 2.3], "O196": [0.23, -4.16, 2.62]}, "PBEsol's initial-state changes of the near atoms' lines, with no hole, eV": {"O267 1s": 0.56, "O249 1s": 1.79, "Si161 2p": 0.84, "O202 1s": 1.28, "O149 1s": 0.11, "O240 1s": 1.5, "Si163 2p": 1.8, "O227 1s": 0.52, "O197 1s": 1.23, "Hf46 4f": 0.91, "O237 1s": 0.54, "Si178 2p": 0.48, "O146 1s": 0.88, "Si152 2p": 0.48, "Si184 2p": 0.72, "O215 1s": 0.57, "O136 1s": 0.45}}, {"charge": "0", "net_spin_moment_mu_B": 0, "Fermi levels at which our DFT code's HSE06 has it lowest of the charges that stayed at the defect, in eV over the valence edge of monoclinic HfO₂ where that layer comes nearest, in a gap of 5.68 eV": [4.16, 5.68], "place": "2.0 Å into the amorphous SiO₂ from interface 1", "new_bonds_angstrom": {"Si161–Si163": 2.36}, "atoms_with_a_hole": [{"atom": "Si163", "which": "1.6 Å from the defect's centre", "place": "2.9 Å into the amorphous SiO₂ from interface 1", "bonds_angstrom": {"O240": 1.621, "O197": 1.621, "O202": 1.661, "Si161": 2.358}, "iao_charge": 1.36, "Si 2p shift, eV": {"HSE06": -1.45, "r²SCAN": -1.49, "PBEsol": -1.39}, "parts_of_PBEsol's_shift_eV": {"initial_state": -0.7, "final_state": -0.69}, "change_eV": {"HSE06": -1.08, "r²SCAN": -1.12, "PBEsol": -1.01}, "parts_of_PBEsol's_change_eV": {"initial_state": -0.49, "final_state": -0.52}, "size_check_eV": -0.01}, {"atom": "Si161", "which": "1.4 Å from the defect's centre", "place": "1.5 Å into the amorphous SiO₂ from interface 1", "bonds_angstrom": {"O149": 1.616, "O267": 1.679, "O146": 1.71, "Si163": 2.358}, "iao_charge": 1.33, "Si 2p shift, eV": {"HSE06": -1.58, "r²SCAN": -1.64, "PBEsol": -1.54}, "parts_of_PBEsol's_shift_eV": {"initial_state": -0.69, "final_state": -0.85}, "change_eV": {"HSE06": -1.01, "r²SCAN": -1.05, "PBEsol": -0.95}, "parts_of_PBEsol's_change_eV": {"initial_state": -0.49, "final_state": -0.46}, "size_check_eV": -0.03}, {"atom": "O196", "which": "5.3 Å from the defect's centre", "place": "4.5 Å into the amorphous SiO₂ from interface 1", "bonds_angstrom": {"Si175": 1.605, "Si160": 1.613}, "bond_angles_degrees": [138], "iao_charge": -0.93, "O 1s shift, eV": {"HSE06": 1.36, "r²SCAN": 1.43, "PBEsol": 1.37}, "parts_of_PBEsol's_shift_eV": {"initial_state": -0.28, "final_state": 1.65}, "change_eV": {"HSE06": -0.13, "r²SCAN": -0.12, "PBEsol": -0.12}, "parts_of_PBEsol's_change_eV": {"initial_state": -0.11, "final_state": -0.01}, "size_check_eV": -0.01}], "near_atoms_angstrom": {"Si161": [1.26, -0.09, -0.53], "Si163": [-0.22, -1.27, 0.87], "O267": [2.03, 0.6, 0.79], "O149": [1.26, 1.04, -1.68], "O240": [-0.47, -0.57, 2.31], "O249": [0.18, -1.2, -2.26], "O197": [-1.62, -1.98, 0.45], "O146": [2.31, -1.42, -0.83], "O202": [0.92, -2.45, 1.09], "Hf46": [-0.03, 0.52, -3.19], "O237": [-2.48, 2.16, 0.18], "O227": [-1.07, 2.21, -2.3], "Si184": [2.43, -2.35, 0.51], "Si152": [-2.45, 2.25, -1.44], "Si178": [3.49, 0.08, 1.22], "Si170": [-0.66, -0.42, 3.9], "O215": [3.4, -1.53, 1.52], "O196": [0.9, -4.59, 2.5]}, "PBEsol's initial-state changes of the near atoms' lines, with no hole, eV": {"Si161 2p": -0.49, "Si163 2p": -0.49, "O267 1s": -0.37, "O149 1s": -0.49, "O240 1s": -0.14, "O249 1s": 0.14, "O197 1s": -0.15, "O146 1s": -0.1, "O202 1s": -0.2, "Hf46 4f": -0.05, "O237 1s": 0.08, "O227 1s": 0.04, "Si184 2p": -0.22, "Si152 2p": 0.0, "Si178 2p": -0.22, "Si170 2p": -0.08, "O215 1s": -0.21}}], "agreement_of_the_functionals_on_the_changes": {"margin": 0.1, "all methods": {"on_each_atom's_sign": {"agree": 6, "disagree": 0}, "on_each_pair's_order": {"agree": 14, "disagree": 0, "too_close_to_tell": 1}}, "r²SCAN against HSE06": {"on_each_atom's_sign": {"agree": 6, "disagree": 0}, "on_each_pair's_order": {"agree": 14, "disagree": 0, "too_close_to_tell": 1}, "mean_difference": -0.0317, "mean_absolute_difference_as_percent_of_the_mean_size": 2.7, "mean_absolute_difference_in_changes_between_atoms_as_percent_of_their_mean_size": 1.3}, "PBEsol against HSE06": {"on_each_atom's_sign": {"agree": 6, "disagree": 0}, "on_each_pair's_order": {"agree": 14, "disagree": 0, "too_close_to_tell": 1}, "mean_difference": -0.05, "mean_absolute_difference_as_percent_of_the_mean_size": 7.3, "mean_absolute_difference_in_changes_between_atoms_as_percent_of_their_mean_size": 6.8}}, "median minutes for one hole on 32 CPUs, with each functional starting from the last one's orbitals": {"PBEsol": 7.0, "r²SCAN": 7.9, "HSE06": 39.6}, "run_times": ["single points of the ground state in VASP, in PBEsol, then r²SCAN, then HSE06, 3 runs (266 to 267 atoms): 3,898 to 5,537 s each on 32 vCPUs (AMD EPYC, Intel Xeon).", "single points with a core hole in VASP, in PBEsol, then r²SCAN, then HSE06, 18 runs (266 to 267 atoms): 2,385 to 4,860 s each on 32 vCPUs (AMD EPYC, Intel Xeon)."]}